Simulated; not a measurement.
{"formula": "PrAlO3", "space_group": "R-3c", "property": "the electronic and static permittivities, Born charges and optical vibrations at Γ", "method": {"name": "a repeat of the dielectric response, starting from the crystal as relaxed in r²SCAN", "program": "VASP 6.6.1", "run_in": "r²SCAN", "the_first_calculation_was_run_in": "r²SCAN", "as_run": ["VASP calculated the response to a field from finite fields, and the vibrations at Γ from displacements in r²SCAN, for the crystal as our DFT code relaxed it."], "by_quantity": ["birefringence: r²SCAN, of the electrons alone, at long wavelengths; in size", "refractive index: r²SCAN, of the electrons alone, at long wavelengths"], "the_first_calculation_in_general": "Perturbation theory gives the electronic permittivity and, except in most magnets, the Born charges. Where it can't take the ground state's functional, another stands in. Harmonic vibrations give the ions' part. Against measurements, r²SCAN's electronic permittivity was typically 5% off (HSE06's 2%), at worst 31% high or 66% low, and the top frequency 3%. Across 120 crystals, r²SCAN's static permittivity was typically 4% off below 20, and 21% above. Our DFT code gives the electrons' response and force constants. A repeat uses VASP. Our own scripts take slopes where runs give only forces or Berry phases, impose symmetry and sum rules, find the modes, and apply Gonze and Lee's formulas.", "caveats": ["VASP's response to a field is on a fixed k-mesh, and unlike our DFT code's has no test of its own error.", "Our PAW files hold the 4f electrons of Pr in the core, as those of a trivalent ion, so its 4f moments and levels are left out unless a method treats that shell by name."]}, "notes": ["VASP calculated the response to a field from finite fields, and the vibrations at Γ from displacements in r²SCAN, for the crystal as our DFT code relaxed it.", "VASP's response to a field is on a fixed k-mesh, and unlike our DFT code's has no test of its own error. We set its finite fields up to 2.5 times as strong as those from which VASP warns of tunnelling.", "The f projector that our DFT code uses for Pr was set by agreement with VASP, so the two codes aren't wholly independent here."], "values": {"electronic_permittivity": 4.27, "static_permittivity": 24.0, "refractive_index": 2.067, "birefringence": 0.021, "lowest_optical_vibration_at_Γ_in_cm⁻¹": 47, "highest_vibration_at_Γ_without_the_longitudinal_shift_in_cm⁻¹": 772, "highest_vibration_at_Γ_with_the_longitudinal_shift_in_cm⁻¹": 772}, "structure": {"cell": {"a": 5.353, "c": 12.996}, "sites": [["Pr", "6a", 0, 0, 0.25], ["Al", "6b", 0, 0, 0], ["O", "18e", 0.4586, 0, 0.25]], "relaxed_in": "r²SCAN", "starting_structure": "a calculated one from the Materials Project"}, "notes_on_the_results": {"notes": ["Electronic permittivity ε∞, with the ions held: 4.30 in the plane of a and b and 4.22 along c, with a mean of 4.27. Well below the gap and above the vibrations, the mean gives a refractive index of 2.067, and the birefringence is 0.021, with the lower index for a field along c.", "Born charges in e, as means over directions: Pr +4.27, Al +2.94, O −2.40.", "Static permittivity, with the ions free and the cell held: 21.4 in the plane of a and b and 29.2 along c, with a mean of 24.0. Of the 19.7 that the ions add to the mean, 8.22 comes from the vibration at 195 cm⁻¹ (kinetic energy 52% O, 33% Pr and 15% Al), 6.98 from that at 157 cm⁻¹ (54% O, 34% Pr and 12% Al) and 2.97 from that at 434 cm⁻¹ (64% Al and 36% O). The polar vibrations' mean frequency, weighted by what each adds and taken over inverse squares, is 194 cm⁻¹.", "Optical vibrations at Γ, without the longitudinal shift, run from 47 to 772 cm⁻¹, and number 27. The lowest one's kinetic energy is 91% O, and the highest one's 100% O. With the field that a long polar wave brings, the polar vibrations reach 744 cm⁻¹ at most, so the highest frequency is still the 772 of one that isn't polar."]}, "run_times": {"this_calculation": ["VASP, r²SCAN finite-field permittivity and Born charges with their ground state (10 atoms, 4×4×4 k-mesh): 14 min on 16 vCPUs (AMD EPYC).", "VASP, r²SCAN forces in one displaced cell for Γ phonons, 5 runs (10 atoms, 108 k-points): 50 to 91 s each on 16 vCPUs, summing to 6.0 min.", "Together these used 5.3 vCPU-hours."]}}